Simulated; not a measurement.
{"material": "amorphous La₅₀Ta₅₀ oxide", "family": "optical oxide films and glasses", "design": {"base": "La", "second": "Ta", "second_percent": 50, "third": null, "third_percent": 0, "fourth": null, "fourth_percent": 0}, "nominal_atomic_percent": {"La": 16.67, "O": 66.67, "Ta": 16.67}, "method": "The learned potential PET-MAD-S 1.6 cooled 6 melts of about 102 atoms (starting temperature 4000 to 4400 K) at 87 to 97 K/ps, with its pressure corrected to DFT's, to 45% of their starting temperature, and then to 300 K in a few ps. r²SCAN+rVV10 then relaxed each glass's atoms and volume at 0 K. Springs kept the hot anions from pairing. So fast a quench leaves more disorder than a real glass has, and the composition may really crystallise or unmix. VASP then calculated the cells in r²SCAN+rVV10 at one k-point, without spin. A cell counts as relaxed if no force is over 0.15 eV/Å. A learned potential proposes how the ions follow a strain or a field, and directions in which it slides are pinned. That can leave one cell's modulus a fifth too high. The moduli are Voigt's averages, an upper bound. Neighbours are counted within 1.32 times the cation's usual distance to its three nearest anions, and their means are over the cations. The mean bond length averages each kind of bond's median. The formation energy is from the elements' crystals and molecules, whose runs had their own cutoff and k-meshes, with no correction. The electrons' responses are plain r²SCAN's. The spectrum is of independent electrons on a finer mesh, with the empty bands raised by HSE06's shift. Tauc's line is fitted where α is 30,000 to 200,000 per cm, and no gap is given where it ends well below the cells' lowest transitions. The index is at 633 nm, from ε∞ in a finite field, with that spectrum's dispersion.", "check_against_measurements": {"summary": "Against measurements on dense films and bulk glasses of oxides and oxynitrides, this method's mean error, and its root-mean-square error in a change, were: density 1% low and 5% (45 cases); Young's modulus 18% low and 21% (29 cases); index 1% high and 3% (34 cases); dielectric constant κ 3% low and 37% (76 cases); Tauc gap 13% low and 23% (31 cases, and 1 with no value). Over amorphous materials of all sorts, they were 1% high and 2% for 50 bond lengths, and 1% high and 13% for 53 coordination numbers. No formation energy or thermal conductivity was compared.", "properties": {"density": {"bar": "met", "least_change_taken_as_resolved": "12%"}, "Young's modulus": {"bar": "missed, with an error in a change of 21% (23% among films), against a bar of 11% and 64% for predicting no change", "least_change_taken_as_resolved": "26%"}, "refractive index": {"bar": "missed, with an error in a change of 4.1% among films, against a bar of 3.5% and 19% for predicting no change", "least_change_taken_as_resolved": "7%"}, "dielectric constant κ": {"bar": "missed, with an error in a change of 37% (45% among films), against a bar of 15% and 90% for predicting no change", "least_change_taken_as_resolved": "57%"}, "Tauc gap": {"bar": "missed, with an error in a change of 23%, against a bar of 9% and 39% for predicting no change", "least_change_taken_as_resolved": "26%"}, "mean bond length": {"bar": "missed, with an error in a change of 2.7% among films, against a bar of 2% and 22% for predicting no change", "least_change_taken_as_resolved": "4%"}, "mean coordination number": {"bar": "missed, with an error in a change of 13% (15% among films), against a bar of 10% and 69% for predicting no change", "least_change_taken_as_resolved": "17%"}}}, "known_limit": "In the comparison with measurements, five of nine films with much La or Zr had a calculated κ of 1.6 to 1.8 times the measured one, though two of LaLuO₃ had a third too little. So a rise in κ that comes from adding either may not be real.", "density_g_per_cm3": {"mean": 7.261, "standard_error": 0.052, "cells": 6}, "youngs_modulus_gpa": {"mean": 88.054, "standard_error": 2.234, "cells": 6}, "refractive_index": {"mean": 2.068, "standard_error": 0.011, "cells": 4}, "static_dielectric_constant": {"mean": 20.673, "standard_error": 0.639, "cells": 4}, "tauc_gap_ev": {"mean": 5.092, "standard_error": 0.104, "cells": 4}, "mean_coordination": {"mean": 6.583, "standard_error": 0.056, "cells": 6}, "mean_bond_length_angstrom": {"mean": 2.272, "standard_error": 0.004, "cells": 6}, "formation_energy_ev_per_atom": {"mean": -3.453, "standard_error": 0.004, "cells": 6}, "reuss_lower_bound_on_youngs_modulus_gpa": 76.376, "neighbours": {"La": {"O": {"number": 7.559, "median_distance_angstrom": 2.503}}, "O": {"La": {"number": 1.89, "median_distance_angstrom": 2.503}, "Ta": {"number": 1.402, "median_distance_angstrom": 1.961}}, "Ta": {"O": {"number": 5.608, "median_distance_angstrom": 1.961}}}, "spectrum": {"note": "Near and below the gap it includes the defect states that so fast a quench leaves.", "photon_energy_ev": [4.1, 4.6, 5.1, 5.6, 6.1, 6.6, 7.1, 7.6, 8.1], "epsilon_2": [0.0, 0.003, 0.096, 0.51, 1.909, 3.86, 5.151, 5.271, 4.713]}, "notes_on_the_results": {"remarks": ["HSE06's highest filled and lowest empty levels at Γ, which may be a defect's, lie 4.76, 4.46, 5.14, 5.35 eV apart in the cells. It puts the six levels on each side of the gap 1.08 eV further apart, on average, than r²SCAN does.", "Tauc's line is fitted to the cells' mean r²SCAN spectrum of independent electrons, raised by that much, where α is 30,000 to 200,000 cm⁻¹. α first reaches 10,000 cm⁻¹ at 5.10 eV and 100,000 cm⁻¹ at 5.80 eV.", "The cells' own indices are 2.067, 2.098, 2.042, 2.064, and those cells' mean density is 7.224 g/cm³."]}, "run_times": ["melt and quench on the learned potential PET-MAD-S 1.6, 4 runs (102 atoms): 7,654 to 8,829 s each on 4 vCPUs (AMD EPYC).", "r²SCAN+rVV10 relaxation in VASP, 6 runs (102 atoms): 805 to 7,633 s each on 16 vCPUs (AMD EPYC, Intel Xeon).", "r²SCAN response to a field in VASP, 4 runs (102 atoms): 2,048 to 4,645 s each on 16 vCPUs (AMD EPYC, Intel Xeon).", "r²SCAN+rVV10 force constants in VASP, 4 runs (102 atoms): 1,129 to 1,712 s each on 16 vCPUs (AMD EPYC, Intel Xeon).", "r²SCAN+rVV10 elastic constants in VASP, 6 runs (102 atoms): 863 to 3,049 s each on 16 vCPUs (AMD EPYC, Intel Xeon).", "HSE06 levels in VASP, 4 runs (102 atoms): 391 to 412 s each on 16 vCPUs (AMD EPYC, Intel Xeon).", "r²SCAN optical spectrum in VASP, 4 runs (102 atoms): 1,041 to 1,509 s each on 16 vCPUs (AMD EPYC, Intel Xeon).", "melt and quench on the learned potential PET-MAD-S 1.6 (with VASP's single points, to correct its pressure), 2 runs (102 atoms): 9,979 to 10,361 s each on 4 vCPUs (AMD EPYC)."]}